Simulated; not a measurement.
{"formula": "ScFe4Ge2", "space_group": "P4_2/mnm", "property": "magnetic moments under pressure", "method": {"name": "r²SCAN, from cells of slightly less and more volume with the shape and atoms relaxed, at 0 K", "program": "dft", "known_error": "In our tests of r²SCAN on three strongly magnetic metals, the net moment's fall with pressure was within 12% of the measured one in two of them, but three times too small in YFe₂, and in 29 crystals whose d ln m/d ln V was 1 or more, another meta-GGA found no magnetic order in half, and typically differed by a factor of two in the rest."}, "notes": ["The remaining notes are on the crystal's structure and ground state.", "r²SCAN puts the magnetic metals Cr, Fe and Co too low in energy beside many of their compounds, so one that has been made can seem unstable, most of all where that element is among its competing phases.", "r²SCAN can give a metal moments that are too large, or that the real one lacks, and can choose the wrong order."], "caution": "Some of these results are doubtful; see the notes after them.", "values": {"log_moment_slope_with_log_volume": 1.15, "hydrostatic_bulk_modulus_GPa": 109}, "structure": {"cell": {"a": 7.052, "c": 3.997}, "sites": [["Sc", "2a", 0, 0, 0], ["Fe", "8i", 0.1407, 0.6006, 0], ["Ge", "4f", 0.29, 0.29, 0]], "relaxed_in": "r²SCAN", "starting_structure": "a calculated one, made by putting other elements into a structure from the Materials Project or the Crystallography Open Database and relaxing it with the learned potential PET-OMat"}, "ground_state": {"method": "r²SCAN", "program": "dft", "energy_above_hull_meV_per_atom": 74, "magnetic_order": "antiferromagnetic"}, "notes_on_the_results": {"notes": ["With 2% less and more volume (steps of 0.02 in ln V), and the shape and atoms relaxed, in the same magnetic order, the pressure changes by +2.24 and −2.12 GPa, which is a bulk modulus of 109 GPa. Each 1% of volume changes a by 0.41% and c by 0.17%.", "The integral of the spin density's size, which is 1.65 μB per atom, changes by −2.48% when squeezed and by +2.11% when stretched, so d ln m/d ln V is 1.15.", "In this method a strain lowers the structure's energy, so it is mechanically unstable, and these results are for it with its symmetry kept.", "The remaining notes are on the crystal's structure and ground state.", "In its magnetic order, a distortion shifts atoms by up to 0.03 Å, which is averaged out in the structure that is given."]}, "run_times": {"this_property": ["r²SCAN relaxation in a fixed cell, 7 runs (28 atoms, 256 k-points, spin-polarised): from 37 s (1 step) to 3.7 min (4 steps) on 16 vCPUs, summing to 14 min."]}}